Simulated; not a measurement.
{"formula": "MgNi2Sn", "space_group": "Fm-3m", "property": "surface energy and work function", "of": {"face": "(1 1 1)", "terminations": ["Mg, with Ni at 0.88 Å beneath it as cut", "Ni, with Sn at 0.88 Å beneath it as cut"]}, "method": {"name": "r²SCAN on a slab", "program": "dft", "known_error": "In our r²SCAN tests, work functions were 0.2 eV too low on average and up to 0.7 (37 faces of 16 crystals), and five elements' mean surface energies within 21% of measurement; compounds' are untested."}, "notes": ["The slab has no spin, so any moment that Ni would take up at the face is left out.", "The surface stress is rough: in our test on one face of a metal, it went from 0.8 to 1.9 N/m with the mesh and the thickness.", "The cut breaks 24.7 Mg–Ni (2.65 Å), 18.6 Mg–Sn (3.05 Å), 18.6 Ni–Ni (3.05 Å) and 12.4 Ni–Sn (2.65 Å) bonds per nm², for the two new faces together.", "The slab's two sides differ, so its energy and stress are their means, and any pair of numbers is in the order of the terminations.", "The slab is bare and stoichiometric. A learned potential (PET-OMat) chose its cut and starting positions, from which r²SCAN relaxed it, with its middle held. A reconstruction may have been missed, and no other thickness was tried.", "The values leave out spin–orbit coupling."], "values": {"mean_surface_energy_J_per_m2": 1.37, "work_function_eV": [3.31, 4.4], "mean_tensile_surface_stress_averaged_over_directions_N_per_m": 1.8, "outer_atoms_move_out_from_slab_middle_A": [{"Mg": 0.01}, {"Ni": -0.36}]}, "structure": {"cell": {"a": 6.11}, "sites": [["Mg", "4a", 0, 0, 0], ["Ni", "8c", 0.25, 0.25, 0.25], ["Sn", "4b", 0.5, 0.5, 0.5]], "relaxed_in": "r²SCAN", "starting_structure": "a measured one from the Crystallography Open Database", "slab": {"atoms": 16, "thickness_A": 14.1, "surface_cell": {"a": 4.32, "b": 4.32, "gamma": 120.0}}}, "ground_state": {"method": "r²SCAN", "program": "dft", "energy_above_hull_meV_per_atom": 14, "magnetic_order": "none"}, "notes_on_the_results": {"notes": ["Another cut of this face gives 1.46 J/m²."]}, "run_times": {"this_property": ["The learned potential PET-OMat, first guess at the structure, which DFT may not use (4 atoms): 10 s on 4 vCPUs (AMD EPYC).", "The learned potential PET-OMat, screening and relaxations of candidate slabs, 3 runs (at most 112 atoms): from 28 s (1 face) to 71 s (8 faces) on 16 vCPUs, summing to 2.3 min.", "r²SCAN relaxation in a fixed cell (28 atoms, 54 k-points, cell with vacuum, 4 steps): 2.4 min on 4 vCPUs (Intel Xeon Platinum 8488C).", "r²SCAN single point, 3 runs: from 29 s (4 atoms, 3,211 k-points) to 96 s (28 atoms, 117 k-points, cell with vacuum) on 4 vCPUs, summing to 2.6 min.", "r²SCAN relaxation in a fixed cell, 4 runs (cell with vacuum): from 13 s (16 atoms, 81 k-points, 4 steps) to 46 s (40 atoms, 45 k-points, 4 steps) on 16 vCPUs (AMD EPYC), summing to 1.8 min.", "r²SCAN single point, 2 runs: 32 s (4 atoms, 3,718 k-points) and 42 s (16 atoms, 169 k-points, cell with vacuum) on 4 vCPUs (AMD EPYC).", "r²SCAN single point, 5 runs: from 22 s (20 atoms, 169 k-points, cell with vacuum) to 58 s (40 atoms, 91 k-points, cell with vacuum) on 16 vCPUs (AMD EPYC), summing to 3.4 min.", "Together these used 2.4 vCPU-hours.", "These runs were for 5 cuts of its faces together."]}}